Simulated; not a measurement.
{"formula": "Cs2Te2", "space_group": "Pbam", "property": "point defect", "of": {"defect": "As on Te's site"}, "method": {"name": "HSE06 supercell at one k-point, with the atoms held where r²SCAN+rVV10 left them after a search in PBEsol, and corrected for its size", "program": "VASP 6.6.1, with our DFT code for the band gap and the permittivities, and pydefect 0.10.1 for the correction", "known_error": "Only two deep acceptors' levels were checked, which were 0.06 and 0.13 eV deeper than measured."}, "notes": ["Charges from +1 to −1 were calculated, in a supercell of 48 atoms whose images lie 12.1 Å apart. There, at one mean-value k-point, away from Γ, VASP relaxed eleven defect structures with PBEsol, and then, with r²SCAN+rVV10, the best at each charge that the defect held. A relaxation stops, often at its first step in the second functional, once it is predicted to gain under 4 meV more in the first or 8 meV in the second, and that gain is counted. One that runs out of steps may have up to 50 meV left. The size correction (after Kumagai and Oba) uses a static permittivity of 6.8 to 9.4 by axis.", "Each charge's spin was chosen at a k-point that splits degenerate levels, and in PBEsol unless another came close there, so a higher one may be the true one. Only the nearest neighbours are listed, so longer bonds may be left out.", "The remaining notes are on the crystal's structure and ground state.", "The gap in r²SCAN+rVV10 is typically 20 to 30% too narrow, by our tests."], "caution": "Some of these results are doubtful; see the notes after them.", "structure": {"cell": {"a": 6.075, "b": 11.538, "c": 4.993}, "sites": [["Cs", "4g", 0.1645, 0.1379, 0], ["Te", "4h", 0.1374, 0.4024, 0.5]], "relaxed_in": "r²SCAN+rVV10", "starting_structure": "a calculated one from the Materials Project"}, "values": {"host_band_gap_eV": 1.83, "stable_charges": [1, 0, -1], "transition_levels": [{"charges": "+1/0", "above_valence_band_eV": 0.07, "below_conduction_band_eV": 1.76}, {"charges": "0/-1", "above_valence_band_eV": 0.93, "below_conduction_band_eV": 0.9}]}, "ground_state": {"method": "r²SCAN+rVV10", "program": "our DFT code", "energy_above_hull_meV_per_atom": 0, "magnetic_order": "none"}, "notes_on_the_results": {"notes": ["VASP then ran HSE06 on three of the defect's structures and on the perfect cell, with the atoms held. Those are the states that were stable in r²SCAN or might become so, and the hybrid hasn't tested any other charge. The valence-band top is the perfect cell's highest level, moved by r²SCAN's step from its k-point to the true top, and the gap of 1.8 eV is HSE06's by our DFT code. These values leave out spin–orbit coupling, which narrows the ground state's gap by 0.06 eV.", "As the Fermi level rises through the gap, the defect's charge goes from +1 to 0, then −1. (+1/0) lies 0.07 eV above the valence-band top and 1.76 eV below the conduction-band bottom. (0/−1) lies 0.93 eV above the valence-band top and 0.90 eV below the conduction-band bottom.", "Counting from the valence-band top, the study from r²SCAN+rVV10's energies, in the same gap, has (+1/0) at 0.11 eV; (0/−1) at 0.93 eV.", "At a charge of −1, it has 2 Te at 2.65 to 2.74 Å, where Te had 1 Te at 2.80 Å, and lies 0.8 Å off the site, and one Te atom has moved 1.1 Å towards the defect's site. At a charge of 0, with one unpaired electron and 60% of the atoms' spin on one As, it has 2 Te at 2.57 to 2.66 Å, where Te had 1 Te at 2.80 Å, and lies 1.0 Å off the site, and one Te atom has moved 1.0 Å towards the defect's site. At a charge of +1, with two unpaired electrons and 64% of the atoms' spin on one As, it has 1 Te at 2.50 Å, where Te had 1 Te at 2.80 Å.", "In r²SCAN another spin lay about as low at a charge of +1. The hybrid wasn't run with that spin, so such a charge may be more stable than it seems here.", "The level (+1/0) lies so near the valence-band top that the charge +1 may not be stable.", "The remaining notes are on the crystal's structure and ground state.", "Only estimates put some other structures of this formula higher, so one may still be lower. They rest on stored DFT results in our DFT code's r²SCAN and VASP's r²SCAN, shifted by a fit to the scale of our DFT code's r²SCAN+rVV10. Only the shift depends on structures that a learned potential relaxed."]}, "run_times": {"this_property": ["Our DFT code, r²SCAN single point, 2 runs (8 atoms): 5 s (24 k-points) and 7 s (120 k-points) on 4 vCPUs (AMD EPYC 9R45).", "Our DFT code, r²SCAN single point with band energies, 4 runs (8 atoms): from 5 s (24 k-points, bands at 17 k-points) to 22 s (24 k-points, bands at 71 k-points) on 4 vCPUs, summing to 65 s.", "Our DFT code, HSE06 single point with band energies (8 atoms, 64 k-points, bands at 3 k-points): 1.8 min on 32 vCPUs (AMD EPYC).", "Our DFT code, r²SCAN DFPT Γ-point phonons, permittivity and Born charges with their ground state (8 atoms, 64 k-points, further k-points of its own for the field's response): 3.8 min on 4 vCPUs (Intel Xeon 6975P-C).", "pydefect, finite-size charge corrections, 13 runs: 1 to 3 s each on 4 vCPUs, summing to 26 s.", "Its runs, timed or not, include those on the perfect crystal, and the semilocal search for the defect's structures."]}}